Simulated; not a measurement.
{"step": "NH3* + F* → NH2* + HF*", "face": "Mo(110)", "about": "Part of a network of reactions for the thermal atomic layer deposition of Mo on itself. The slab was cut from the crystal at rev-vdW-DF2's lattice (a = 3.149 Å), and is 6.7 Å thick, with its lowest 50% of atoms held. In rev-vdW-DF2's tests of this slab with Cl, CO and an adatom, a finer k-mesh than the energies' moved an energy of adsorption by up to 0.03 eV (1.5%), a wider cell (where the site was the same) by 0.02 eV (0.8%), and more held layers by 0.02 eV (0.9%), where the percentages are of those energies' mean size. ", "method": "Plane-wave PAW DFT in our DFT code. rev-vdW-DF2 made the structures and vibrations, from starts that learned potentials proposed, and r²SCAN+rVV10, optB88-vdW and RPBE are single points on those structures. optB88-vdW is close kin to rev-vdW-DF2, so their agreement shows little, and RPBE has no dispersion, so it binds large fragments too weakly. A star marks what is adsorbed. Each fragment is alone in its cell on a clean face, where a film that grows is crowded and rough. Energies are electronic, with no zero-point energy unless they say so. The slab is Mo64, with its lowest 32 atoms held, in a cell of 1.12 nm² by 22.5 Å, with a dipole correction. Its k-mesh is 2×2 shifted for structures and 3×3 for energies, which are extrapolated from a Gaussian smearing of 0.2 eV. Each energy had a search for lower electronic states. rev-vdW-DF2's also tested for a magnet, and the other methods have spin only where it found one. Wavenumbers are with the slab held still, so by the reduced mass the stretch of a bond to one of its atoms is too low, by up to about half where that atom is much the lighter. Reactants and products are each at their lowest found, and apart, from runs that aren't among those timed here. Atoms count as bonded within 1.22 times the sum of their covalent radii plus 0.1 Å, and hollows of different stacking aren't told apart.", "search": "The learned potential PET-MAD began 18 scans and 40 guesses with the bonds half made, and refined the lowest, which it also tried at 24 other places. Another learned potential climbed from 32 copies of the lowest tops. DFT tried 2 of the lowest paths, and a lower one may exist. Moves between sites and conformers are taken to be faster than the step. One calculator jumped between all these structures, which is the likely cause of any warning on its trajectory's energy.", "known_errors": ["Against 15 barriers of small molecules on Ru, Rh, Ir and NiAl, derived from measurements (three are those of functionals that match molecular beams, one of them RPBE), the mean absolute error was 0.41 eV (46% of the mean size) in rev-vdW-DF2, 0.50 (55%) in r²SCAN+rVV10, 0.35 (39%) in optB88-vdW and 0.16 (18%) in RPBE. On average rev-vdW-DF2 put the 7 from the gas 0.56 eV (77%) too low, the 5 splittings on the surface 0.29 eV (31%) too low and the 3 recombinations 0.28 eV (22%) too high. In rev-vdW-DF2, 29 differences between them of over 0.2 eV (0.87 on average) were 58% off, and 86% had the right sign. So rev-vdW-DF2 missed our pass mark (0.2 eV and 25%, with differences under 50% off and 85% right in sign). RPBE met it. Trends between faces are barely tested. No measured case had a halogen, a precursor or a large ligand, or was on Mo or a silicide.", "A random 162 steps were searched again on PET-MAD alone, about three times as hard and from another seed. In rev-vdW-DF2 its top was over 0.1 eV lower (about 14% of a typical barrier) in 24, and that much higher in 11. Only 10 of the lower ones were converged saddles that lead to the products, and those were at most 0.5 eV lower.", "As a test of the program alone, VASP made r²SCAN+rVV10 single points on the same structures for 1099 steps of smaller fragments without spin. Its barriers differed from our DFT code's by a mean 0.004 eV (0.6% of their mean size), and by at most 0.03."], "outcome": "The top is a saddle that was converged on DFT's forces, with a negative curvature along its mode. DFT relaxations from its two sides gave the structures before and after it. Those could stop at 0.05 eV/Å, so either may be a shelf and no true minimum.", "top_above_the_reactants_eV": {"rev-vdW-DF2": 0.96, "r²SCAN+rVV10": 1.06, "optB88-vdW": 1.02, "RPBE": 0.96, "range": "0.10 eV, 10% of their mean size (0.10 eV without RPBE)"}, "reaction_energy_eV": {"rev-vdW-DF2": 0.85, "r²SCAN+rVV10": 0.97, "optB88-vdW": 0.91, "RPBE": 0.81, "range": "0.16 eV, 18% of their mean size (0.12 eV without RPBE)", "signs": "agree"}, "rates": {"about": "By transition-state theory, at kT/h over the highest in free energy of the top and the two sides, with no tunnelling, diffusion or count of equivalent paths. Where two fragments meet, a constant is per site, and is to be multiplied by both coverages. The adsorbate's atoms vibrate harmonically on a rigid slab, with imaginary modes and those under 50 cm⁻¹ raised to that, which understates the entropy of what is loosely bound.", "°C": [200, 300, 400], "forward": {"rev-vdW-DF2_zero_point_change_to_the_top_eV": -0.08, "rev-vdW-DF2_prefactor_over_the_top_at_300_°C_per_s": "1.3e+12", "log10_rate_constant_per_s": {"rev-vdW-DF2": [2.7, 4.3, 5.5], "r²SCAN+rVV10": [1.6, 3.4, 4.7], "optB88-vdW": [2.1, 3.9, 5.1], "RPBE": [2.6, 4.3, 5.5], "range": [1.1, 0.9, 0.8], "range_without_RPBE": [1.1, 0.9, 0.8]}}, "backward": {"rev-vdW-DF2_zero_point_change_to_the_top_eV": 0.03, "rev-vdW-DF2_prefactor_over_the_top_at_300_°C_per_s": "7.5e+11", "log10_rate_constant_per_s": {"rev-vdW-DF2": [10.4, 10.7, 10.8], "r²SCAN+rVV10": [10.6, 10.8, 11.0], "optB88-vdW": [10.5, 10.8, 10.9], "RPBE": [10.0, 10.3, 10.5], "range": [0.6, 0.5, 0.5], "range_without_RPBE": [0.2, 0.1, 0.2]}}}, "in_rev-vdW-DF2": {"apart": {"NH3*": "N to 1 Mo", "F*": "F to 3 Mo", "HF*": "F to 1 Mo", "NH2*": "N to 2 Mo"}, "along_the_path": {"before": {"eV_against_the_top_on_the_structures_mesh": -0.91, "parting_N1–H2_Å": 1.03, "forming_H2–F5_Å": 1.83, "bonded": "N to 1 Mo; F to 1 Mo"}, "top": {"eV_against_the_top_on_the_structures_mesh": 0.0, "parting_N1–H2_Å": 1.92, "forming_H2–F5_Å": 0.97, "bonded": "N to 2 Mo; F to 1 Mo"}, "after": {"eV_against_the_top_on_the_structures_mesh": -0.14, "parting_N1–H2_Å": 3.28, "forming_H2–F5_Å": 0.98, "bonded": "N to 2 Mo; F to 1 Mo"}}, "at_the_top": {"bonds_to_the_slab_Å": {"N1–Mo(s)": [2.23, 2.23], "F5–Mo(s)": [2.44]}, "own_bonds_Å": {"N1–H3": 1.03, "N1–H4": 1.03, "H2–F5": 0.97}, "bader_charge_e": -0.62, "bader_charges_e": {"N1": -1.24, "H2": 0.67, "H3": 0.35, "H4": 0.36, "F5": -0.75}, "work_function_eV": {"clean": 4.84, "with_it": 4.49}, "d_band_centre_of_the_bonded_atoms_when_clean_eV": -0.21, "largest_move_of_a_slab_atom_Å": 0.11, "wavenumbers_cm-1": "69i 91 130 174 247 349 472 571 660 781 858 1499 3077 3292 3376", "structure_Å": "N1 0.00 0.00 1.82; H2 1.49 -1.10 2.32; H3 -0.34 -0.82 2.33; H4 -0.05 0.80 2.47; F5 1.96 -1.94 2.46; Mo(s) 1.33 0.19 0.04; Mo(s) -1.39 0.27 0.09; Mo(s) 2.28 -2.40 0.08"}}, "run_times": ["a search for a fragment's poses with the learned potential PET-MAD (68 atoms): 48 s on 16 vCPUs (AMD EPYC).", "a search for a step's saddles with the learned potential PET-MAD (69 atoms): 1,131 s on 16 vCPUs (AMD EPYC).", "rev-vdW-DF2 search for a saddle and its ends in our DFT code, with the learned potential PET-MAD choosing the steps (69 atoms): 709 s on 16 vCPUs (AMD EPYC).", "rev-vdW-DF2 relaxation of a slab in our DFT code (64 atoms): 29 s on 16 vCPUs (AMD EPYC).", "rev-vdW-DF2 single point on a slab in our DFT code, with a search for lower electronic states, 3 runs (64 to 69 atoms): 19 to 313 s each on 16 vCPUs (AMD EPYC).", "r²SCAN+rVV10 single point on a slab in our DFT code, with a search for lower electronic states, 2 runs (64 to 69 atoms): 123 to 171 s each on 16 vCPUs (AMD EPYC).", "optB88-vdW single point on a slab in our DFT code, with a search for lower electronic states, 2 runs (64 to 69 atoms): 37 to 79 s each on 16 vCPUs (AMD EPYC).", "RPBE single point on a slab in our DFT code, with a search for lower electronic states, 2 runs (64 to 69 atoms): 32 to 49 s each on 16 vCPUs (AMD EPYC).", "searches for saddles and their ends with a learned potential, and not DFT (69 atoms): 29 s on one shared H100.", "rev-vdW-DF2 force constants of an adsorbate by finite differences in our DFT code (69 atoms): 519 s on 16 vCPUs (AMD EPYC)."]}